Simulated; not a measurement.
{"formula": "Y4PdC2", "space_group": "Cmcm", "property": "magnetic ground state among collinear orders", "method": {"name": "r²SCAN", "program": "dft", "known_error": "On metals with no moment on V to Ni or in an f shell in our tests, it told rightly whether a magnet has a net moment or is an antiferromagnet in 4 of 7, gave moments to 7 of 18 that have no magnetic order, and made weak magnets' moments several times too large. Its competing phases and elements may have used any of our builds. Put on one zero, their energies agreed within 0.13 meV per atom in nine of ten, but about one magnetic run in fifty ended in another state."}, "notes": ["The moments are spins alone, and a site's is that within a sphere whose radius is about 0.4 of its atom's shortest bond.", "A label such as Y1 counts that element's sites, in the structure's order.", "The polarisation is averaged over about 0.1 eV."], "caution": "Some of these results are doubtful; see the notes after them.", "structure": {"cell": {"a": 3.686, "b": 12.134, "c": 12.781}, "sites": [["Y", "4a", 0, 0, 0], ["Y", "4c", 0, 0.4348, 0.25], ["Y", "8f", 0, 0.2658, 0.6063], ["Pd", "4c", 0, 0.1126, 0.25], ["C", "8f", 0, 0.3644, 0.0627]], "relaxed_in": "r²SCAN", "starting_structure": "a calculated one from the Alexandria database"}, "values": {"magnetic_order": "ferromagnetic", "kind_of_order_is_decided_in_this_method": false, "net_moment_μB_per_formula_unit": 1.71, "magnetisation_T": 0.14, "site_moments_μB": {"Y1": 0.08, "Y2": 0.14, "Y3": 0.08, "C": 0.03}, "spin_polarisation_at_fermi_level_percent": 55, "list_of_orders": [{"order": "parallel spins", "energy_meV_per_magnetic_atom": 0}, {"order": "no moments", "energy_meV_per_magnetic_atom": 22}]}, "ground_state": {"method": "r²SCAN", "program": "dft", "energy_above_hull_meV_per_atom": 79}, "notes_on_the_results": {"notes": ["By their coarse meshes of k-points, the list's energies can be several meV off.", "The magnetic order is undecided, since a rougher run with opposed spins, which are slight within the atomic spheres, ended near or below parallel spins and wasn't followed up. The values are for the lowest of the other states. DFT often gives a metal weak moments that the real one lacks, so this one's may not be real.", "No state is clearly lower than this one, of those found from seven collinear starts. The list's distances and energies, per Y, are from rougher runs with fewer k-points, on the structure relaxed from parallel spins. With the two compared states relaxed and with the full k-points, the best other state lies 19.7 meV per Y higher. Most of the moment lies outside the spheres of the atoms that count as magnetic, so these energies aren't couplings between those atoms' spins. One rougher run, whose opposed spins are slight within the atomic spheres, ended 1.1 meV per Y below parallel spins, and isn't counted among the other states. So parallel spins may lead by less or not at all."]}}